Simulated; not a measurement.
{"formula": "SrSnV2O8", "space_group": "C2/c", "property": "point defect", "of": {"defect": "Sb on Sn's site"}, "method": {"name": "r²SCAN supercell at one k-point, searched from several starting structures in PBEsol, relaxed in VASP, given its energies by single points in our DFT code, corrected for its size, and set against HSE06's band edges", "program": "VASP 6.6.1 for the supercells' structures, with our DFT code for their energies, our DFT code for the band edges and the permittivity, and pydefect 0.10.1 for the correction", "known_error": "Twenty donors' levels were 0.15 eV from measured ones on average, but the seven deeper than 0.1 eV were 0.4 off and the worst 1.4; formation energies were 0.5 eV off for Schottky and Frenkel pairs, nearly all in halides, and a like calculation of neutral oxygen vacancies was 0.8 eV off. All those tests but the oxygen vacancies' had VASP's energies for the supercells, and not our DFT code's. The cells weren't relaxed again in our DFT code, which would usually change the energies only slightly."}, "notes": ["Charges from +1 to −1 were calculated, in a supercell of 96 atoms whose images lie 10.3 Å apart. There, at one mean-value k-point, away from Γ, VASP relaxed eleven defect structures with PBEsol, and then, with r²SCAN, the best at each charge that the defect held. A relaxation stops, often at its first step in the second functional, once it is predicted to gain under 4 meV more in the first or 8 meV in the second, and that gain is counted. One that runs out of steps may have up to 50 meV left. The size correction (after Kumagai and Oba) uses a static permittivity of 7.3 to 10.4 by axis.", "Only the nearest neighbours are listed, so longer bonds may be left out. In such a compound of V, HSE06's gap may be too wide as well as too narrow, and the levels' depths err with it. The edges' error also passes into the formation energies of charged states, and of those with a shallow or localised carrier.", "The remaining notes are on the crystal's structure and ground state.", "In our tests on thirteen oxides of pentavalent V, the gap in r²SCAN was from 13% narrower than the measured one to 30% wider, and more often wider."], "caution": "Some of these results are doubtful; see the notes after them.", "values": {"host_band_gap_eV": 4.86, "stable_charges": [1], "further_charges_may_be_stable": true, "transition_levels": [], "formation_energy_with_fermi_level_at_valence_band_top_eV": {"+1": -2.99}, "formation_energy_with_fermi_level_in_mid_gap_eV": -0.56, "growth_for_these_energies": {"favours_the_defect": "most", "chemical_potentials_from_elements_at_0_K_eV": {"Sb": -0.96, "Sn": -2.03}, "in_equilibrium_with": ["solid SrSb₂O₆ from the Materials Project", "solid SrV₄O₁₀ from the Materials Project"]}}, "structure": {"cell": {"a": 16.718, "b": 5.669, "c": 8.583, "beta": 118.91}, "sites": [["Sr", "4e", 0, 0.6724, 0.25], ["Sn", "4c", 0.25, 0.25, 0], ["V", "8f", 0.1404, 0.2327, 0.2611], ["O", "8f", 0.0396, 0.2804, 0.087], ["O", "8f", 0.1375, 0.0408, 0.8557], ["O", "8f", 0.1589, 0.4722, 0.4033], ["O", "8f", 0.2254, 0.2254, 0.2083]], "relaxed_in": "r²SCAN", "starting_structure": "a guess, made by putting other elements into another crystal's structure, and relaxing or resizing it with learned potentials"}, "ground_state": {"method": "r²SCAN", "program": "our DFT code", "energy_above_hull_meV_per_atom": 0, "magnetic_order": "none"}, "notes_on_the_results": {"notes": ["Aligned by the mean electrostatic potential, HSE06's valence-band top lies 0.72 eV below r²SCAN's, and its conduction-band bottom 0.49 eV above r²SCAN's, whose gap is 3.65 eV with the supercell's settings. These values leave out spin–orbit coupling, which hardly changes the ground state's gap. Unless it is said below, a deep level stays put while those edges move, so its depth changes by that edge's shift.", "The formation energies and levels are from single points in our DFT code with r²SCAN, at the same k-point, on the structures that VASP relaxed: the perfect cell's and the defect's at charges of +1, 0 and −1. The elements' energies are our DFT code's too, as the chemical potentials are. The structures, the spins, the orbitals that decide which states count and the relaxation that follows a capture are VASP's. So are r²SCAN's own gap and band edges above.", "At a charge of +1, it has 6 O at 1.98 Å, where Sn had 6 O at 2.02 to 2.07 Å. At a charge of −1, it has 6 O at 2.14 to 2.37 Å, where Sn had 6 O at 2.02 to 2.07 Å.", "The following capture's numbers are only for information, and aren't settled, since the energy of one of its two charges isn't. At a charge of −1 the defect can capture a hole from the valence-band top, which frees 3.66 eV. The atoms then move, by 4.1 amu^½ Å in mass-weighted distance, and give 1.22 eV to phonons, so the emission peaks at 2.43 eV. Of that relaxation, 0.28 eV is the correction for the cell's size, mostly for the ions' polarisation beyond it. The motion and its forces are only those within the cell. By the forces that set off that motion, the phonons' mean energy is 61 meV, and so the Huang–Rhys factor is 20. That makes the band 0.64 eV wide at half its height in the cold, and 0.71 eV at 300 K. The two states' parabolas cross 1.2 eV up, which is the classical barrier to capture without light. Any error in HSE06's gap passes into these energies. This capture is at the level (0/−1), 3.66 eV above the valence-band top and 1.20 eV below the conduction-band bottom. That isn't among the levels above, since the state at a charge of 0 misses being stable by 0.10 eV where it comes nearest. In that state, with one unpaired electron and 57% of the atoms' spin on one Sb and four V, it has 6 O at 2.03 to 2.06 Å, where Sn had 6 O at 2.02 to 2.07 Å.", "At a charge of −1, but for the move of the conduction-band bottom to HSE06's, electrons are bound hardly more deeply than in the perfect crystal, if at all, and may lie on the host. So that charge isn't counted. Whether a charge more negative than +1 is stable isn't known, since that turns on an energy that this method can't give.", "These numbers aren't settled, and are only for information. With the Fermi level at the valence-band top, the formation energy came out at 0.87 eV at a charge of 0 and 4.53 eV at −1. Counted from the valence-band top, the runs put the level (+1/−1) at 3.76 eV.", "O₂ is taken as no richer than at 1000 K and 1 bar, and all else is at 0 K. With the Fermi level less than 2.99 eV above the valence-band top its energy is below zero, so it would form until it had pushed the Fermi level back."]}, "run_times": {"this_property": ["Our DFT code, HSE06 single point with band energies (24 atoms, 16 k-points, bands at 2 k-points): 61 s on 16 vCPUs (Intel Xeon).", "Our DFT code, r²SCAN single point with band energies (24 atoms, 60 k-points, bands at 4 k-points): 9 s on 16 vCPUs (Intel Xeon).", "Our DFT code, r²SCAN DFPT Γ-point phonons, permittivity and Born charges with their ground state (24 atoms, 24 k-points, further k-points of its own for the field's response): 54 s on 16 vCPUs (Intel Xeon).", "pydefect, finite-size charge corrections, 11 runs: 2 to 4 s each on 4 vCPUs (AMD EPYC), summing to 26 s.", "Our DFT code, r²SCAN single point, 4 runs (96 atoms, 1 k-point): from 66 s to 2.7 min (spin-polarised) on 4 vCPUs (Intel Xeon), summing to 6.7 min.", "Its runs, timed or not, include those on the perfect crystal, and any on an element, but not those behind its hull of competing phases."]}}